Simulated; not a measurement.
{"fragment": "CHCO", "formula": "C2HO", "covered_by": "O*, 6 in the cell, or 6.0 a nm²", "face": "Rh(111)", "about": "Part of a network of reactions for the thermal atomic layer deposition of Rh on itself. The slab was cut from the crystal at rev-vdW-DF2's lattice (a = 3.811 Å), and is 6.6 Å thick, with its lowest 50% of atoms held. In rev-vdW-DF2's tests of this slab with Cl, CO and an adatom, a finer k-mesh than the energies' moved an energy of adsorption by up to 0.01 eV (0.6%), a wider cell (where the site was the same) by 0.04 eV (2.1%), and more held layers by 0.06 eV (3.0%), where the percentages are of those energies' mean size. The clean slab has no moment in rev-vdW-DF2, but r²SCAN+rVV10 has a magnetic state that is 3 meV an atom lower, which isn't used.", "method": "Plane-wave PAW DFT in our DFT code. rev-vdW-DF2 made the structures and vibrations, from starts that learned potentials proposed, and r²SCAN+rVV10, optB88-vdW and RPBE are single points on those structures. optB88-vdW is close kin to rev-vdW-DF2, so their agreement shows little. RPBE has no dispersion, so it binds large fragments too weakly, to the slab and to each other. A star marks what is adsorbed. Energies are electronic, with no zero-point energy unless they say so. PET-MAD ran with D3 dispersion. The slab is Rh64, with its lowest 32 atoms held, in a cell of 1.01 nm² by 22.5 Å, with a dipole correction. Its k-mesh is 2×2 shifted for structures and 3×3 shifted for energies, which are extrapolated from a Gaussian smearing of 0.2 eV. Each energy had a search for lower electronic states. rev-vdW-DF2's also tested for a magnet, and the other methods have spin only where it found one. In a bond or a structure the slab's atoms are marked (s) and the layer's (l), and z is from the slab's highest atom under the layer alone. Atoms count as bonded within 1.22 times the sum of their covalent radii plus 0.1 Å, and hollows of different stacking aren't told apart. Wavenumbers are with the slab held still, so by the reduced mass the stretch of a bond to one of its atoms is too low, by up to about half where that atom is much the lighter. The layer is held still too, so the stretch of a heavy atom's bond to one of its light atoms can be several times too low. The layer's copies are spectators, and whatever the equation names is added to them. Every structure has that same count, which stay whole on the slab but are arranged anew, and its energy is taken against the layer alone, as its own search arranged it, which needn't be the lowest way. What is added can squeeze the spectators into the rest of a small cell, which can cost more than on a wide face at this coverage. Only a metal atom that is added, bare or in a complex, may bond to spectators, and not if one of its ligands is their like. Any other bond to one counts as another species, and so as another step. Whether such a layer would form, or last at a process's temperature, isn't tested here.", "the_layer_alone_in_rev-vdW-DF2": {"copies_by_their_bonds": {"O to 3 Rh": 6}}, "known_errors": ["Against 9 binding energies of H, O and small molecules on Ru, Rh and Ir, derived from measurements, the mean absolute error was 0.33 eV (29% of the mean size) in rev-vdW-DF2, 0.49 (43%) in r²SCAN+rVV10, 0.33 (29%) in optB88-vdW and 0.29 (25%) in RPBE. In rev-vdW-DF2, all of them were too strong. RPBE's error is mostly that of NH₃ and two alkanes, which it binds too weakly or not at all. In rev-vdW-DF2, 7 differences between them of over 0.2 eV (0.61 on average) were 25% off, and 100% had the right sign. So rev-vdW-DF2 missed our pass mark (0.2 eV and 25%, with differences under 50% off and 85% right in sign). Trends between faces are barely tested. No measured case had a halogen, a precursor or a large ligand, or was on Mo or a compound.", "That check is of clean faces. Among spectators only two values were checked, water's binding among O on Ru and CO's barrier to burning among O on Rh (with 0.44 of a layer, against the measured 0.5), and the mean absolute error was 0.18 eV (20% of the mean size) in rev-vdW-DF2, 0.33 (37%) in r²SCAN+rVV10, 0.18 (21%) in optB88-vdW and 0.27 (30%) in RPBE. These are too few for a pass.", "A lower arrangement may exist. A fragment that is no step's reactant has seldom had such a start.", "Of 161 random states and tops on covered faces, a search twice as long from another seed found one lower by over 0.1 eV for 29 (18%), by 1.12 eV at most, and only a higher one for 25. It found one for 1 of the 2 that had none.", "In 14 random cases with no spin in the narrower cells, VASP's r²SCAN+rVV10 gave the saddles' heights over their two ends within 0.008 eV of this program's on average (1.0% of their mean size), and 0.04 eV at worst."], "search": "The learned potential PET-MAD relaxed 56 starts, and then 32 changes to the lowest. Some were set aside, as it bonded to a spectator (1 start). Another learned potential relaxed the lowest again. DFT relaxed 4 of the proposed structures.", "reaction": "2 CH4(g) + H2O(g) → CHCO* + 4.5 H2(g)", "its_energy_eV": {"covered": {"rev-vdW-DF2": 2.97, "r²SCAN+rVV10": 3.24, "optB88-vdW": 2.96, "RPBE": 3.94, "range": "0.98 eV, 30% of their mean size (0.28 eV without RPBE)", "signs": "agree"}, "clean": {"rev-vdW-DF2": 2.44, "r²SCAN+rVV10": 2.7, "optB88-vdW": 2.41, "RPBE": 3.26}}, "rise_from_the_clean_face_eV": {"rev-vdW-DF2": 0.53, "r²SCAN+rVV10": 0.53, "optB88-vdW": 0.55, "RPBE": 0.68, "range": "0.15 eV, 26% of their mean size (0.02 eV without RPBE)", "signs": "agree"}, "in_rev-vdW-DF2": {"bonded": "C to 2 Rh; C to 1 Rh", "bonded_on_the_clean_face": "C to 2 Rh; C to 1 Rh", "bonds_to_the_slab_Å": {"C1–Rh(s)": [2.01, 2.06], "C3–Rh(s)": [2.06]}, "own_bonds_Å": {"C1–H2": 1.1, "C1–C3": 1.45, "C3–O4": 1.2}, "bader_charge_e": -0.2, "bader_charges_e": {"C1": -0.18, "H2": 0.11, "C3": 0.88, "O4": -1.01}, "work_function_eV": {"the_layer_alone": 6.18, "with_it": 6.2}, "wavenumbers_cm-1": "60 150 220 357 428 523 620 735 922 1032 1736 2984", "to_the_nearest_spectators_Å": ["C1–O(l) 2.96", "C1–O(l) 3.40", "O4–O(l) 3.47"], "structure_Å": "C1 0.00 0.00 1.49; H2 -0.64 0.34 2.32; C3 1.22 -0.73 1.78; O4 1.78 -1.14 2.75; Rh(s) -0.72 -0.93 -0.14; Rh(s) 0.56 1.34 0.03; Rh(s) 1.96 -0.97 -0.12; O(l) 2.05 2.11 1.14; O(l) -3.34 0.54 1.15; O(l) 4.53 -2.43 1.07"}, "run_times": ["a search for a fragment's layers with the learned potential PET-MAD (84 atoms): 712 s on 16 vCPUs (AMD EPYC).", "anneals by molecular dynamics, and relaxations with a learned potential, and not DFT (70 atoms): 103 s on one shared H100.", "relaxations with a learned potential, and not DFT, 2 runs (70 to 74 atoms): 1 s each on one shared H100.", "rev-vdW-DF2 relaxation of a slab in our DFT code, 8 runs (70 to 74 atoms): 34 to 199 s each on 16 vCPUs (AMD EPYC, Intel Xeon).", "rev-vdW-DF2 single point on a slab in our DFT code, with a search for lower electronic states, 3 runs (70 to 74 atoms): 15 to 264 s each on 16 vCPUs (AMD EPYC).", "a search for a fragment's poses with the learned potential PET-MAD (68 atoms): 162 s on 16 vCPUs (AMD EPYC).", "a search for a fragment's poses among spectators with the learned potential PET-MAD (74 atoms): 276 s on 16 vCPUs (AMD EPYC).", "r²SCAN+rVV10 single point on a slab in our DFT code, with a search for lower electronic states, 2 runs (70 to 74 atoms): 149 to 150 s each on 16 vCPUs (AMD EPYC).", "optB88-vdW single point on a slab in our DFT code, with a search for lower electronic states, 2 runs (70 to 74 atoms): 65 to 163 s each on 16 vCPUs (Intel Xeon).", "RPBE single point on a slab in our DFT code, with a search for lower electronic states, 2 runs (70 to 74 atoms): 28 to 44 s each on 16 vCPUs (AMD EPYC).", "rev-vdW-DF2 force constants of an adsorbate by finite differences in our DFT code (74 atoms): 446 s on 16 vCPUs (Intel Xeon)."]}